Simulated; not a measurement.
{"formula": "MoO3", "space_group": "Cmcm", "property": "electronic permittivity and Born charges", "method": {"name": "HSE06 perturbation theory, with the ions held, on the structure from r²SCAN", "program": "dft", "known_error": "In our tests of HSE06 on 19 crystals without moments, the electronic permittivity was typically 2% from the measured one, and at worst 35% too low."}, "notes": ["The indices and the reflectance, at normal incidence, hold well below the gap and above the vibrations, and the polarisability is by Clausius and Mossotti's relation. A single permittivity is a mean over directions, and the single index and the reflectance follow from the mean electronic permittivity. The principal indices are listed lowest first, and the birefringence is their spread.", "Tensors have x along a and y in the plane of a and b, and a Born tensor is that of the atom at its site's listed position, with a row for each direction of the field. An element's sites are numbered in the structure's order.", "The structure's stability wasn't tested in HSE06.", "The remaining notes are on the crystal's structure and ground state.", "A crystal with this formula and space group has been made, but this one began from another, predicted structure, and needn't have the same arrangement of atoms.", "The gap in r²SCAN is typically 20 to 30% too narrow, by our tests."], "caution": "The crystal's structure or ground state is in some doubt; see the notes after the results.", "values": {"electronic_permittivity": 4.68, "refractive_index": 2.16, "principal_refractive_indices": [1.961, 2.11, 2.395], "birefringence": 0.434, "reflectance_below_the_gap": 0.135, "electronic_polarisability_Å3_per_formula_unit": 7.51, "electronic_permittivity_tensor": [[4.45, 0, 0], [0, 3.84, 0], [0, 0, 5.73]], "born_charges_e": [{"site": "Mo", "mean": 7.68, "tensor": [[7.23, 0, 0], [0, 5.64, 0], [0, 0, 10.17]]}, {"site": "O1", "mean": -3.36, "tensor": [[-0.89, 0, 0], [0, -1.26, -1.02], [0, -1.95, -7.92]]}, {"site": "O2", "mean": -2.16, "tensor": [[-3.17, -2.06, 0], [-1.69, -2.19, 0], [0, 0, -1.12]]}]}, "measured": ["Measured on MoO3 (Pnma): electronic permittivity 5.7.", "Measured on MoO3 (Pnma): electronic permittivity 5.31.", "Measured on MoO3 (Pnma): refractive index 2.3."], "structure": {"cell": {"a": 5.577, "b": 5.627, "c": 7.285}, "sites": [["Mo", "4c", 0, 0.0843, 0.25], ["O", "4a", 0, 0, 0], ["O", "8g", 0.2414, 0.2761, 0.25]], "relaxed_in": "r²SCAN", "starting_structure": "a guess, made by putting other elements into another crystal's structure, and relaxing or resizing it with learned potentials"}, "ground_state": {"method": "r²SCAN", "program": "dft", "energy_above_hull_meV_per_atom": 5, "magnetic_order": "none"}, "notes_on_the_results": {"notes": ["The remaining notes are on the crystal's structure and ground state.", "The crystal lies 5 meV per atom above another structure of this formula, one built by analogy with a form of WO₃, in space group P-1."]}, "run_times": {"this_property": ["HSE06 single point (8 atoms, 48 k-points): 8 s on 16 vCPUs (AMD EPYC).", "HSE06 DFPT permittivity and Born charges with their ground state (8 atoms, 48 k-points, further k-points of its own for the field's response): 39 s on 16 vCPUs (AMD EPYC).", "Together these used 13 vCPU-minutes."]}}